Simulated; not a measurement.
{"formula": "Ta4FeAl", "space_group": "P4/mcc", "property": "plasma frequency and Fermi velocity", "method": {"name": "r²SCAN", "program": "The DFT code and BoltzTraP2 26.3.1", "known_error": "In our tests on 28 metals, its plasma frequencies missed the measured ones by 13% in the median and were mostly too high, most of all in the magnets Fe and FeSn, at 1.7 and 2.6 times the measured."}, "notes": ["BoltzTraP2 interpolated the bands from 378 irreducible k-points. The sums over the Fermi surface are at 300 K, without spin–orbit coupling. The plasma frequency is Drude's, unscreened. All electrons are taken to have one mean free path λ, which isn't calculated. Correlations that make electrons heavier are left out.", "These are the figures of the magnetic order that is given, and can change much with that order.", "The remaining notes are on the crystal's structure and ground state.", "r²SCAN puts the magnetic metals Cr, Fe and Co too low in energy beside many of their compounds, so one that has been made can seem unstable, most of all where that element is among its competing phases.", "r²SCAN can give a metal moments that are too large, or that the real one lacks, and can choose the wrong order."], "values": {"plasma_frequency_eV": 1.76, "rms_fermi_velocity_1e5_m_per_s": 1.71, "resistivity_times_mean_free_path_1e-16_ohm_m2": 29.2, "lowest_plasma_frequency_eV": 1.67, "highest_plasma_frequency_eV": 1.8, "resistivity_times_mean_free_path_along_best_axis_1e-16_ohm_m2": 27.7, "resistivity_times_mean_free_path_along_worst_axis_1e-16_ohm_m2": 32.6}, "structure": {"cell": {"a": 6.299, "c": 5.011}, "sites": [["Ta", "8m", 0.1452, 0.3297, 0], ["Fe", "2a", 0, 0, 0.25], ["Al", "2c", 0.5, 0.5, 0.25]], "relaxed_in": "r²SCAN", "starting_structure": "a calculated one from the Alexandria database"}, "ground_state": {"method": "r²SCAN", "program": "dft", "energy_above_hull_meV_per_atom": 79, "magnetic_order": "antiferromagnetic"}, "notes_on_the_results": {"notes": ["The plasma frequency is 1.80 eV in the ab plane and 1.67 along c, with a root mean square of 1.76. On their own k-mesh, these sums have 0.67 states per eV and atom at the Fermi level.", "The resistivity times λ is 27.7 × 10⁻¹⁶ Ω m² in the ab plane and 32.6 along c, with a harmonic mean of 29.2."]}, "run_times": {"this_property": ["r²SCAN single point with band energies, 8 runs (24 atoms, 250 k-points, spin-polarised): from 37 s (bands at 30 k-points) to 2.4 min (bands at 320 k-points) on 16 vCPUs (AMD EPYC), summing to 12 min.", "BoltzTraP2, band interpolation and Boltzmann transport, 4 runs (24 atoms, 30 bands): from 4 s (30 irreducible k-points) to 7 s (378 irreducible k-points) on 4 vCPUs (AMD EPYC), summing to 19 s.", "Together these used 3.3 vCPU-hours."]}}